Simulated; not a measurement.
{"material": "amorphous Ge₂₂Sb₁₀Se₃₉Te₂₉", "nominal_atomic_percent": {"Ge": 22.0, "Sb": 10.0, "Se": 39.0, "Te": 29.0}, "how_its_cells_were_made": "A learned potential (a NEP) cooled 6 melts of about 100 atoms (starting temperature 1200 K) at 0.7 K/ps, under 0.3 GPa, and another, PET-MAD, annealed them. VASP, in r²SCAN+rVV10 without spin, then relaxed each glass's atoms and volume at 0 K. The melts were cooled under a load, which was chosen to bring six trial glasses near their measured densities. So fast a quench leaves more disorder than a real glass has, and the composition may really crystallise or unmix.", "cells": 6, "density": {"method": "The volume that VASP's r²SCAN+rVV10 gave after the learned potential's quench.", "known_error": "It was about 4% under the measured density in 32 chalcogenide glasses and films.", "g_per_cm3": 4.89}, "thermal_conductivity": {"method": "Calculated by the harmonic theory of Allen and Feldman, in r²SCAN+rVV10 without spin, by our plane-wave PAW DFT code. That relaxed each cell's atoms again at its volume, to 0.003 eV/Å, and found its force constants by perturbation theory, at 300 eV and Γ. They were interpolated to 4×4×4 wavevectors, with the long-ranged forces of the Born charges. A mode's diffusivity sums its couplings to the others by the heat flux, and we gave that sum's delta function a Gaussian's standard deviation of 0.33 to 0.34 meV, which is four spacings of the lower half of the modes. The modes have Bose–Einstein statistics, and the structure is frozen at every temperature. Anharmonicity, the long free paths of sound waves, any electrons' heat and a film's interfaces are left out.", "known_error": "It usually reads low, and it failed its check on changes. For about 35 chalcogenide glasses and films at room temperature, it gave a median of about 0.75 of the measured value, and 0.6 to 1.15 for eight in ten. Most bulk selenides read about 0.7, as did Ge₂Sb₂Te₅, the best-measured film, while one laboratory's films and two Te-rich glasses mostly read high. It followed the changes among bulk Ge–Ga–Se glasses, but among like tellurides it did worse than assuming none. Other temperatures are unchecked, and many such glasses soften or crystallise below 600 K.", "numerical_tests": "In tests on about ten chalcogenide cells, another k-point moved the value at 300 K by up to 4%, and the recommended 500 eV by about 1% at most. Leaving out the Born charges' forces lowered it by 2 to 6%. VASP's force constants, with our own sum, gave 7% more in one cell. Twice the atoms moved GeSe₂'s by −1 ± 3%.", "at_300_k_w_per_m_k": 0.132, "its_standard_error_over_the_cells": 0.003, "by_cell_at_300_k_w_per_m_k": {"1": 0.139, "2": 0.137, "3": 0.13, "4": 0.12, "5": 0.134, "6": 0.131}, "thermal_diffusivity_at_300_k_mm2_per_s": 0.108, "by_temperature_w_per_m_k": {"100 K": 0.122, "150 K": 0.128, "200 K": 0.13, "250 K": 0.131, "300 K": 0.132, "400 K": 0.133, "500 K": 0.133, "600 K": 0.133}}, "minimum_thermal_conductivity": {"method": "Cahill and Pohl's formula, for comparison, with the speeds of sound from Voigt's averages of VASP's r²SCAN+rVV10 elastic constants. For those a learned potential proposed how the ions follow a strain.", "known_error": "It reads high. For about 35 chalcogenides, the value at 300 K was a median 1.3 times the measured one, and 1.1 to 2.1 for eight in ten. Such cells' Young's moduli average about 14% under the measured ones, so the speeds are probably a little low.", "longitudinal_and_transverse_speeds_km_per_s": [2.19, 1.16], "at_300_k_w_per_m_k": 0.24, "at_high_temperature_w_per_m_k": 0.25}, "thermodynamics": {"method": "Our harmonic sums over the same r²SCAN+rVV10 modes of our DFT code, at constant volume.", "known_error": "They weren't checked against measurements. They leave out anharmonicity, expansion, the glass transition and the configurational entropy.", "heat_capacity_j_per_g_k": {"100 K": 0.192, "150 K": 0.222, "200 K": 0.237, "250 K": 0.245, "300 K": 0.249, "400 K": 0.254, "500 K": 0.256, "600 K": 0.257}, "vibrational_entropy_at_300_k_j_per_k_and_mole_of_atoms": 44.1, "zero_point_energy_mev_per_atom": 23.8}, "vibrations": {"method": "Our sums over the same harmonic r²SCAN+rVV10 modes and Allen–Feldman diffusivities of our DFT code, with the cells pooled. A participation ratio is 1 where all atoms share a mode's energy equally.", "known_error": "They weren't checked against measurements. In four cells of various glasses, VASP's wavenumbers agreed within about 5 cm⁻¹ (root mean square). So small a cell describes the lowest band poorly, and overstates a localised mode's participation ratio.", "columns": ["per cent of the modes", "their mean diffusivity in mm²/s", "per cent of the conductivity at 300 K", "their mean participation ratio at Γ", "per cent of the infrared intensity at Γ, by the Born charges of every cell"], "by_wavenumber_per_cm": {"0 to 20": [3.0, 0.466, 13.5, 0.37, 0.3], "20 to 40": [10.0, 0.269, 26.0, 0.44, 1.8], "40 to 60": [12.4, 0.186, 22.2, 0.44, 3.4], "60 to 80": [13.2, 0.136, 17.1, 0.44, 5.0], "80 to 100": [10.8, 0.096, 9.9, 0.39, 5.9], "100 to 120": [7.0, 0.058, 3.9, 0.26, 6.4], "120 to 140": [4.2, 0.034, 1.3, 0.17, 6.0], "140 to 160": [4.9, 0.021, 1.0, 0.12, 6.3], "160 to 180": [5.6, 0.02, 1.0, 0.1, 8.3], "180 to 200": [5.4, 0.016, 0.8, 0.1, 7.8], "200 to 220": [5.2, 0.016, 0.7, 0.09, 8.3], "220 to 240": [3.7, 0.011, 0.4, 0.06, 7.7], "240 to 260": [4.2, 0.026, 0.9, 0.1, 14.5], "260 to 280": [4.2, 0.018, 0.6, 0.09, 7.5], "280 to 300": [4.5, 0.019, 0.7, 0.09, 8.6], "300 to 320": [1.5, 0.009, 0.1, 0.06, 2.2]}}, "dielectric_response": {"method": "Perturbation theory in r²SCAN+rVV10 by our DFT code, on one shifted k-point, with the ions' part from the harmonic modes at Γ. One soft mode can dominate that part in a cell, so these are medians over every cell.", "known_error": "These weren't checked against measurements, and defect levels in a quenched cell's gap can inflate them. In 99 chalcogenide cells the electronic constant was a median 6% above that of a method in VASP, and the static one 9%. In every cell, the program warned that the k-points may be too few for this response.", "electronic_dielectric_constant": 10.2, "static_dielectric_constant": 17.4, "mean_born_charges_e": {"Ge": 2.41, "Sb": 2.87, "Se": -1.55, "Te": -0.7}}, "run_times": ["r²SCAN+rVV10 relaxation, perturbation theory with a field and Allen–Feldman sums in our DFT code, 6 runs (100 atoms): 1,170 to 3,152 s each on 16 vCPUs (AMD EPYC)."]}